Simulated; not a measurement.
{"formula": "AgAlSi2O6", "space_group": "C2/c", "property": "refractive index and optical absorption", "method": {"name": "r²SCAN by independent particles, moved to HSE06's gap, without excitons, local fields, phonons or spin–orbit coupling", "program": "dft", "known_error": "In our tests on 54 crystals with direct gaps over 1.2 eV, it missed the refractive index measured below the gap by 3% on average, while Abbe numbers were about a quarter too high, and absorption near the edge was often only half the measured."}, "notes": ["The remaining notes are on the crystal's structure and ground state.", "r²SCAN puts Cu's and Ag's filled d levels too high, so such a compound's gap is typically 0.8 to 1.5 eV too narrow, and can close."], "structure": {"cell": {"a": 9.943, "b": 10.891, "c": 5.254, "beta": 113.27}, "sites": [["Ag", "4e", 0, 0.093, 0.25], ["Al", "4e", 0, 0.7737, 0.25], ["Si", "8f", 0.2013, 0.4184, 0.1791], ["O", "8f", 0.0925, 0.3061, 0.0517], ["O", "8f", 0.1272, 0.125, 0.7018], ["O", "8f", 0.1775, 0.4773, 0.4426]], "relaxed_in": "r²SCAN", "starting_structure": "a calculated one from the Alexandria database"}, "values": {"refractive_index_at_long_wavelengths": 1.62, "electronic_permittivity": 2.63, "refractive_index_at_589_nm": 1.64, "refractive_index_at_589_nm_by_polarisation": {"at 4° from a": 1.63, "along b": 1.64, "nearly perpendicular to the ab plane": 1.65}, "birefringence_at_long_wavelengths": 0.02, "birefringence_at_589_nm": 0.02, "abbe_number": 61, "onset_of_direct_absorption_at_1_per_μm_eV": 4.94, "onset_above_band_gap_eV": 0.76, "onset_of_direct_absorption_at_10_per_μm_eV": 7.38, "direct_absorption_at_589_nm_per_μm": 0, "efficiency_of_an_ideal_solar_cell_0.5_μm_thick_by_direct_absorption_percent": 0.0}, "ground_state": {"method": "r²SCAN", "program": "dft", "energy_above_hull_meV_per_atom": 45, "magnetic_order": "none"}, "notes_on_the_results": {"notes": ["Every transition is moved up by 1.32 eV, which makes the least direct gap 4.49 eV, as in HSE06. The band gap in HSE06 is 4.18 eV, and without phonons nothing is absorbed between the two.", "The transition across r²SCAN's least direct gap, at Γ, is weak: its Kane energy 2|p|²/m is 0.04 eV, as a mean over polarisations. The first transition at that point whose mean Kane energy is 1 eV or more lies 2.84 eV higher.", "Direct absorption that is under 1 per μm, but can still matter in a thick piece, begins at the least direct gap of 4.49 eV.", "Some polarisation reaches 1 per μm at 4.65 eV, and at 6.39 eV all of them do, a spread of 1.74 eV. The first polarisation lies along b and the last along c, 90° apart. In between, the strongest absorption falls back to 1.8 per μm, at 5.78 eV.", "Up to 11 eV, the mean ε₂, smoothed, has a peak of 1.9 at 9.2 eV.", "The onsets share the error of HSE06's gap. In our tests on crystals other than halides to which it gave 4 to 6 eV, HSE06 missed 14 measured band gaps by 0.4 eV on average, nearly always too narrow, and 28 edges of absorption by as much, either way."]}, "run_times": {"this_property": ["HSE06 single point with band energies (20 atoms, 36 k-points, bands at 4 k-points): 29 s on 16 vCPUs (AMD EPYC).", "r²SCAN single point with independent-particle optics, 2 runs (20 atoms, 75 k-points): 26 s (1 k-point for the optics, 31 empty bands) and 9.0 min (58 empty bands) on 4 vCPUs (AMD EPYC).", "Together these used 45 vCPU-minutes."]}}